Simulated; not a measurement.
{"formula": "MnFe2Ge2", "space_group": "Pmma", "property": "magnetic ground state among collinear orders", "method": {"name": "r²SCAN", "program": "dft", "known_error": "On metals of V to Ni other than oxides and halides in our tests, it told rightly whether a magnet has a net moment or is an antiferromagnet in 82 of 96, made strong magnets' net moments 14% too large on average, and gave moments to 13 of 22 that have no magnetic order. Its competing phases and elements may have used one too. Put on one zero, their energies agreed within 0.13 meV per atom in nine of ten, but about one magnetic run in fifty ended in another state."}, "notes": ["The moments are spins alone, and a site's is that within a sphere whose radius is about 0.4 of its atom's shortest bond.", "A label such as Fe1 counts that element's sites, in the structure's order.", "r²SCAN puts the magnetic metals Cr, Fe and Co too low in energy beside many of their compounds, so one that has been made can seem unstable, most of all where that element is among its competing phases.", "r²SCAN can give a metal moments that are too large, or that the real one lacks, and can choose the wrong order."], "caution": "Some of these results are doubtful; see the notes after them.", "structure": {"cell": {"a": 5.166, "b": 4.023, "c": 6.776}, "sites": [["Mn", "2a", 0, 0, 0], ["Fe", "2d", 0, 0.5, 0.5], ["Fe", "2f", 0.25, 0.5, 0.1817], ["Ge", "2e", 0.25, 0, 0.3779], ["Ge", "2f", 0.25, 0.5, 0.8206]], "relaxed_in": "r²SCAN", "starting_structure": "a calculated one from the Alexandria database"}, "values": {"magnetic_order": "antiferromagnetic", "kind_of_order_is_decided_in_this_method": true, "net_moment_μB_per_formula_unit": 0.0, "site_moments_μB": {"Mn": [3.51, -3.51], "Fe1": [2.61, -2.61], "Fe2": [2.34, -2.34]}, "list_of_orders": [{"order": "the ground state's order (spins opposed in none of the Fe1–Fe2 pairs at 2.50 Å, none of the Mn–Mn pairs at 2.60 Å, half of the Fe2–Mn pairs at 2.68 Å and all of the Mn–Mn pairs at 4.03 Å)", "energy_meV_per_magnetic_atom": -14.0}, {"order": "parallel spins", "energy_meV_per_magnetic_atom": 0}, {"order": "Fe opposed to Mn (spins opposed in none of the Fe1–Fe2 pairs at 2.50 Å, none of the Mn–Mn pairs at 2.60 Å, all of the Fe2–Mn pairs at 2.68 Å and none of the Mn–Mn pairs at 4.03 Å)", "energy_meV_per_magnetic_atom": 9.0}, {"order": "spins opposed in all of the Fe1–Fe2 pairs at 2.50 Å, none of the Mn–Mn pairs at 2.60 Å, half of the Fe2–Mn pairs at 2.68 Å and all of the Mn–Mn pairs at 4.03 Å", "energy_meV_per_magnetic_atom": 90}]}, "ground_state": {"method": "r²SCAN", "program": "dft", "energy_above_hull_meV_per_atom": 65}, "notes_on_the_results": {"notes": ["By their coarse meshes of k-points, the list's energies can be several meV off.", "Spins are parallel out to 2.58 Å, and opposed in half of the Fe2–Mn pairs at 2.69 Å and in none of the Fe2–Fe2 pairs at 3.57 Å. The spins form (010) layers 2.0 Å apart, two up and two down.", "This is the lowest state found from 29 collinear starts. The list's distances and energies, per Mn or Fe atom, are from rougher runs with fewer k-points, on the structure relaxed from parallel spins. With the two compared states relaxed and with the full k-points, this state lies 28 meV per Mn or Fe atom below parallel spins. The list leaves out further states, from +14.5 up.", "In its magnetic order, a distortion shifts atoms by up to 0.08 Å, which is averaged out in the structure that is given."]}}